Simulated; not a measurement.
{"material": "amorphous SiO₂/largely crystalline HfO₂ with an oxide layer of 75% Ta and 25% Pm", "family": "dipole layers between amorphous silica and largely crystalline hafnia", "design": {"dopant": "Pm", "codopant": "Ta", "share": 75}, "added_cations_1e14_per_cm2": {"Pm": 1.81, "Ta": 5.44}, "method": "Learned potentials made this structure. NEP89 quenched the two films, and PET-MAD relaxed them, and then, with every mass set to 25 u, melted the middle of the stack at 5000 K, held it at 3200 K for 4.5 ps, cooled it to 1400 K in 9 ps and then to 100 K, and relaxed it. r²SCAN in our DFT code at 500 eV (PAW, Γ point, dipole correction) then relaxed it for up to 12 steps, towards 0.12 eV/Å. Atoms tagged 0 stayed where the potentials put them, and those tagged 2 moved as one body. The undoped stacks' and crystalline oxides' values were calculated beforehand in our DFT code, with the same PAW files. A threshold shift is the vacuum step of a blank, which is the same stack with a layer of HfO₂, less this stack's. The learned potential is poor for open 4f shells, so it melted La in place of Pm, and only the DFT relaxation tells the two apart. There Pm is trivalent, with its 4f electrons held in the core, so their levels are left out of the gap.", "check_against_measurements": "This method missed its check: for six elements, differences between mean shifts were 0.32 V off, where 0.25 was allowed and predicting no change gives 0.44. That supports a large change's direction, and not its size. The other quantities are unchecked. No measured shift was compared for Pm.", "limits": "There is no silicon channel, gate metal or fixed charge, and the layer was put at the interface by hand. The potentials have no explicit long-range electrostatics. PET-MAD's energies favour large dipoles more than r²SCAN's do, so it probably exaggerates differences between layers. The slab's free faces can set its gap. The melt's height is fixed by an assumed volume for each oxide, which the added thickness mostly repeats.", "note": "This is one small glass. Its step scatters from glass to glass by 0.6 to 1.2 V, depending on the layer, so only the mean of many is a prediction. A state's shares are as our DFT code divides it among the atoms, and another division would give other shares.", "caution": "Some of these results are doubtful; see the notes after them.", "zero_of_the_shifts": "The blank only adds HfO₂ to HfO₂, which should shift nothing, yet its vacuum step lies 0.26 ± 0.05 V from that of the stack with no layer, for an unknown cause. So the zero of these shifts is unsure by about that much, and those from the blank were mostly more negative than the measured ones. This layer's mean shift is negative from the blank and positive from the stack with no layer, so the calculation doesn't show which way it moves a threshold.", "threshold_shift_of_all_cells_V": {"mean": -0.23, "standard_error": 0.068, "cells": 128, "mean_from_the_stack_with_no_layer": 0.035}, "r2SCAN": {"vacuum_step_hafnia_less_silica_eV": -0.96, "slab_gap_eV": 3.662, "highest_filled_state_shares": {"O": 0.94, "Si": 0.0, "Hf": 0.05, "Ta": 0.01, "Pm": 0.0}, "lowest_empty_state_shares": {"O": 0.35, "Si": 0.01, "Hf": 0.02, "Ta": 0.61, "Pm": 0.01}, "threshold_shift_V": -0.33, "largest_force_left_eV_per_angstrom": 0.066, "dopants": {"Pm": {"effective_coordination_number": 5.08, "oxygen_bond_angstrom": 2.35, "share_of_its_oxygens_on_Si": 0.09, "share_of_its_oxygens_on_Hf": 0.55}, "Ta": {"effective_coordination_number": 4.29, "oxygen_bond_angstrom": 1.884, "share_of_its_oxygens_on_Si": 0.32, "share_of_its_oxygens_on_Hf": 0.27}}, "Si_O_Si_bridges": 44, "oxygens_on_one_Si": 8, "O_O_bonds": 0}, "structure_from_the_learned_potentials": {"cell_angstrom": [10.5, 10.5, 30.0], "elements": "O O O Si O Si Si Si Si O O O Si O O Si O O Si O Si O O Si O Si O Si O Si O O O O O Si O O Si O Si O O O O O O Si O O O O O O O Si O Si Si Si Si O Si O O O O O Si O O O O Hf O Hf Hf O O O O O O O O O Hf Hf O O O Hf O Hf O O O O Hf O Hf O O O Hf O Hf Hf O O O O Hf Hf Hf O Hf Hf O Hf O O O Hf Hf Hf O O O Hf O Hf O O O O O O O O Hf O O O O Ta Ta O Pm Ta O O O O O Ta O Ta O O O O O O O O O O Ta Pm", "tags": "10100111100101111100001100001000111111010101001000010001111010110101010022122122122221112121112222212211211121221221111211112212122111212111122211111111111111111111111111", "positions_angstrom": [[2.655, 5.05, 10.489], [8.64, 5.703, 7.723], [2.238, 9.82, 9.355], [5.654, 4.928, 6.913], [6.681, 10.021, 9.023], [5.98, 0.964, 9.331], [1.998, 2.788, 14.054], [2.833, 6.351, 11.414], [1.485, 4.728, 9.4], [6.353, 4.644, 8.36], [8.553, 8.902, 7.605], [1.218, 2.692, 12.596], [1.719, 0.686, 8.704], [1.332, 4.204, 14.632], [7.585, 6.463, 12.489], [9.274, 10.168, 11.603], [4.585, 0.64, 10.111], [0.201, 0.279, 11.989], [2.967, 1.622, 6.135], [2.766, 3.223, 5.824], [8.082, 9.222, 9.102], [2.188, 3.916, 8.193], [7.945, 7.79, 9.933], [1.303, 1.396, 11.601], [8.873, 7.211, 5.576], [7.969, 4.474, 8.57], [9.904, 9.843, 5.564], [2.728, 4.519, 6.778], [3.63, 3.002, 13.942], [0.227, 0.651, 6.105], [0.451, 7.987, 6.946], [4.494, 1.259, 5.642], [8.992, 2.754, 11.626], [9.144, 10.104, 9.97], [8.338, 4.708, 10.122], [2.951, 8.403, 9.449], [1.333, 1.61, 9.986], [6.377, 8.515, 11.789], [8.563, 2.838, 6.182], [2.75, 0.896, 12.039], [8.208, 5.837, 6.152], [6.844, 1.921, 10.339], [2.876, 1.287, 7.729], [5.285, 0.986, 12.58], [8.455, 3.114, 7.796], [5.592, 3.574, 6.048], [5.149, 0.569, 15.202], [9.53, 8.482, 6.392], [0.432, 0.506, 7.721], [6.58, 5.996, 6.105], [1.726, 0.815, 5.443], [2.205, 7.633, 10.664], [4.114, 5.325, 7.039], [0.811, 6.047, 8.732], [7.326, 1.817, 5.767], [7.809, 7.78, 11.558], [3.998, 9.268, 12.053], [4.178, 0.331, 11.662], [4.895, 8.158, 11.324], [1.43, 6.865, 7.48], [7.55, 2.007, 11.834], [1.761, 5.754, 6.329], [9.518, 4.167, 11.109], [0.301, 3.976, 10.161], [8.563, 4.352, 5.496], [4.402, 6.662, 11.757], [5.712, 1.647, 7.88], [4.552, 8.326, 9.74], [5.797, 2.002, 6.31], [9.953, 5.112, 12.386], [2.737, 7.598, 8.11], [9.898, 2.016, 5.801], [8.278, 2.987, 22.744], [9.752, 9.986, 24.128], [4.907, 6.105, 14.55], [9.753, 2.986, 24.128], [1.914, 8.236, 23.025], [6.911, 8.232, 20.928], [0.547, 4.734, 24.496], [3.027, 6.486, 22.741], [1.596, 2.787, 18.686], [5.748, 6.488, 22.547], [8.606, 1.237, 24.557], [3.355, 4.736, 24.555], [8.276, 6.489, 22.745], [3.398, 5.134, 16.952], [5.449, 3.143, 20.467], [3.392, 8.619, 18.562], [0.547, 8.237, 24.499], [7.671, 5.065, 15.062], [5.747, 9.986, 22.547], [5.74, 9.988, 20.286], [4.083, 3.076, 18.865], [0.452, 6.611, 20.32], [0.501, 2.985, 22.54], [5.795, 1.236, 24.504], [3.029, 2.986, 22.74], [8.607, 8.238, 24.557], [4.501, 2.985, 24.131], [4.259, 8.624, 20.544], [7.164, 1.237, 23.032], [3.354, 1.237, 24.554], [3.655, 6.68, 19.063], [1.963, 10.174, 18.861], [7.166, 4.737, 23.031], [4.136, 8.123, 16.604], [5.279, 6.742, 20.357], [0.639, 9.921, 20.401], [0.498, 9.985, 22.542], [6.866, 4.641, 20.978], [0.499, 6.487, 22.542], [8.608, 4.739, 24.556], [7.974, 7.955, 19.134], [7.162, 8.238, 23.034], [1.916, 4.734, 23.025], [1.758, 1.271, 20.916], [2.864, 4.79, 18.971], [3.156, 1.35, 19.243], [9.081, 7.798, 17.415], [4.498, 9.986, 24.132], [1.677, 8.184, 20.843], [6.759, 3.019, 18.915], [9.171, 3.261, 20.008], [7.948, 4.723, 19.224], [1.915, 1.236, 23.025], [9.752, 6.487, 24.128], [9.784, 8.565, 19.98], [5.796, 4.735, 24.501], [9.508, 2.7, 15.112], [4.499, 6.485, 24.131], [5.75, 2.985, 22.547], [8.15, 1.503, 19.214], [9.917, 6.725, 14.874], [7.515, 10.091, 18.913], [3.354, 8.236, 24.553], [6.687, 6.252, 18.916], [0.546, 1.237, 24.496], [7.02, 1.228, 20.892], [1.085, 5.752, 18.702], [10.075, 0.96, 19.531], [0.532, 2.876, 20.386], [3.026, 9.986, 22.741], [8.275, 9.987, 22.744], [5.794, 8.236, 24.506], [6.23, 2.953, 15.608], [6.793, 6.408, 14.249], [8.076, 3.301, 16.035], [6.993, 7.948, 15.146], [0.213, 1.239, 16.613], [0.16, 7.872, 16.394], [8.296, 1.62, 17.151], [1.986, 6.236, 12.763], [1.808, 6.858, 15.201], [8.044, 0.507, 12.23], [5.811, 8.439, 18.651], [3.544, 6.538, 15.824], [9.056, 8.639, 12.151], [0.555, 5.683, 13.829], [8.73, 4.373, 17.401], [6.82, 2.786, 13.054], [9.042, 6.235, 19.96], [1.737, 1.626, 15.097], [0.021, 9.567, 15.798], [4.503, 1.238, 20.683], [1.61, 8.042, 17.557], [1.532, 4.664, 20.861], [4.474, 0.0, 18.404], [4.326, 4.876, 20.551], [5.292, 2.089, 14.186], [6.187, 9.698, 16.668]]}, "structure_after_r2SCAN": {"cell_angstrom": [10.5, 10.5, 30.0], "elements": "O O O Si O Si Si Si Si O O O Si O O Si O O Si O Si O O Si O Si O Si O Si O O O O O Si O O Si O Si O O O O O O Si O O O O O O O Si O Si Si Si Si O Si O O O O O Si O O O O Hf O Hf Hf O O O O O O O O O Hf Hf O O O Hf O Hf O O O O Hf O Hf O O O Hf O Hf Hf O O O O Hf Hf Hf O Hf Hf O Hf O O O Hf Hf Hf O O O Hf O Hf O O O O O O O O Hf O O O O Ta Ta O Pm Ta O O O O O Ta O Ta O O O O O O O O O O Ta Pm", "tags": "10100111100101111100001100001000111111010101001000010001111010110101010022122122122221112121112222212211211121221221111211112212122111212111122211111111111111111111111111", "positions_angstrom": [[2.692, 5.051, 10.437], [8.64, 5.703, 7.723], [2.234, 9.814, 9.345], [5.654, 4.928, 6.913], [6.681, 10.021, 9.023], [5.979, 0.96, 9.332], [1.98, 2.75, 14.081], [2.858, 6.33, 11.391], [1.487, 4.727, 9.395], [6.353, 4.644, 8.36], [8.553, 8.902, 7.605], [1.22, 2.644, 12.611], [1.719, 0.686, 8.704], [1.33, 4.186, 14.634], [7.559, 6.441, 12.455], [9.288, 10.136, 11.6], [4.583, 0.628, 10.103], [0.221, 0.228, 11.991], [2.967, 1.622, 6.135], [2.766, 3.223, 5.824], [8.082, 9.222, 9.102], [2.188, 3.916, 8.193], [7.942, 7.784, 9.918], [1.312, 1.358, 11.609], [8.873, 7.211, 5.576], [7.969, 4.474, 8.57], [9.904, 9.843, 5.564], [2.728, 4.519, 6.778], [3.613, 2.954, 13.939], [0.227, 0.651, 6.105], [0.451, 7.987, 6.946], [4.494, 1.259, 5.642], [8.992, 2.717, 11.603], [9.152, 10.092, 9.968], [8.341, 4.689, 10.118], [2.954, 8.402, 9.447], [1.327, 1.592, 9.995], [6.39, 8.52, 11.771], [8.563, 2.838, 6.182], [2.758, 0.854, 12.029], [8.208, 5.837, 6.152], [6.844, 1.902, 10.351], [2.876, 1.287, 7.729], [5.309, 0.952, 12.562], [8.455, 3.114, 7.796], [5.592, 3.574, 6.048], [5.099, 0.495, 15.189], [9.53, 8.482, 6.392], [0.432, 0.506, 7.721], [6.58, 5.996, 6.105], [1.726, 0.815, 5.443], [2.222, 7.627, 10.669], [4.114, 5.325, 7.039], [0.811, 6.047, 8.732], [7.326, 1.817, 5.767], [7.81, 7.76, 11.544], [4.014, 9.246, 12.045], [4.19, 0.309, 11.653], [4.91, 8.148, 11.301], [1.43, 6.865, 7.48], [7.554, 1.967, 11.846], [1.761, 5.754, 6.329], [9.519, 4.131, 11.094], [0.313, 3.961, 10.156], [8.563, 4.352, 5.496], [4.426, 6.649, 11.724], [5.712, 1.647, 7.88], [4.558, 8.328, 9.723], [5.797, 2.002, 6.31], [9.94, 5.082, 12.357], [2.737, 7.598, 8.11], [9.898, 2.016, 5.801], [8.205, 2.818, 22.616], [9.678, 9.817, 24.001], [4.862, 6.058, 14.48], [9.68, 2.817, 24.001], [1.841, 8.067, 22.898], [6.856, 8.085, 20.803], [0.474, 4.565, 24.369], [2.954, 6.317, 22.613], [1.475, 2.577, 18.518], [5.675, 6.319, 22.42], [8.533, 1.068, 24.43], [3.282, 4.567, 24.428], [8.203, 6.32, 22.617], [3.324, 5.049, 16.829], [5.366, 2.986, 20.341], [3.292, 8.454, 18.511], [0.474, 8.068, 24.372], [7.613, 5.009, 15.006], [5.674, 9.817, 22.42], [5.66, 9.827, 20.176], [3.986, 2.916, 18.734], [0.378, 6.446, 20.199], [0.428, 2.816, 22.413], [5.722, 1.067, 24.376], [2.956, 2.817, 22.613], [8.534, 8.069, 24.43], [4.428, 2.816, 24.003], [4.189, 8.462, 20.47], [7.092, 1.068, 22.905], [3.281, 1.068, 24.426], [3.58, 6.517, 18.971], [1.875, 10.022, 18.745], [7.093, 4.568, 22.903], [4.08, 8.02, 16.542], [5.217, 6.579, 20.236], [0.554, 9.756, 20.279], [0.425, 9.816, 22.414], [6.788, 4.48, 20.854], [0.426, 6.318, 22.414], [8.535, 4.57, 24.429], [7.901, 7.794, 19.015], [7.09, 8.069, 22.906], [1.843, 4.566, 22.898], [1.689, 1.116, 20.786], [2.794, 4.645, 18.833], [3.08, 1.183, 19.111], [9.043, 7.654, 17.329], [4.425, 9.817, 24.004], [1.615, 8.022, 20.683], [6.684, 2.86, 18.802], [9.097, 3.091, 19.881], [7.885, 4.567, 19.122], [1.842, 1.068, 22.897], [9.679, 6.318, 24.001], [9.691, 8.416, 19.882], [5.723, 4.567, 24.374], [9.534, 2.637, 15.036], [4.426, 6.316, 24.004], [5.678, 2.816, 22.419], [8.074, 1.335, 19.081], [9.866, 6.711, 14.777], [7.393, 9.941, 18.686], [3.281, 8.067, 24.426], [6.621, 6.09, 18.792], [0.474, 1.068, 24.369], [6.958, 1.029, 20.76], [0.991, 5.554, 18.59], [9.992, 0.793, 19.416], [0.458, 2.713, 20.257], [2.953, 9.818, 22.614], [8.202, 9.818, 22.617], [5.722, 8.067, 24.379], [6.208, 2.86, 15.613], [6.751, 6.373, 14.213], [8.077, 3.231, 15.93], [6.913, 7.895, 15.16], [0.166, 1.235, 16.6], [0.104, 7.83, 16.314], [8.326, 1.556, 17.053], [2.014, 6.134, 12.726], [1.748, 6.874, 15.092], [8.065, 0.47, 12.238], [5.704, 8.252, 18.586], [3.475, 6.468, 15.722], [9.066, 8.605, 12.137], [0.55, 5.647, 13.795], [8.707, 4.287, 17.307], [6.845, 2.722, 13.093], [8.969, 6.083, 19.847], [1.73, 1.601, 15.134], [-0.015, 9.578, 15.878], [4.421, 1.08, 20.557], [1.549, 7.843, 17.497], [1.469, 4.486, 20.728], [4.393, -0.178, 18.295], [4.256, 4.708, 20.422], [5.266, 2.018, 14.193], [6.015, 9.521, 16.639]]}, "notes_on_the_results": {"known_limit": "Where our DFT code holds a lanthanide's 4f shell in the core, it uses pslibrary's PAW files with an added f projector. That projector was set by agreement with VASP, so a repeat in VASP isn't wholly independent. "}, "run_times": ["melt and quench of 2 cells with the learned potential PET-MAD, 64 runs (170 atoms): 2,063 to 6,745 s each on 4 vCPUs (AMD EPYC, Intel Xeon).", "r²SCAN relaxation in our DFT code, 128 runs (170 atoms): 132 to 729 s each on 16 vCPUs (AMD EPYC, Intel Xeon).", "HSE06 single point in our DFT code, 4 runs (170 atoms): 686 to 1,830 s each on 16 vCPUs (AMD EPYC, Intel Xeon)."]}